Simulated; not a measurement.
{"formula": "Sr3Mg7Ag4", "space_group": "C2/m", "property": "relaxed structure and formation energy", "method": {"name": "r²SCAN", "program": "dft", "known_error": "On alloys and other crystals with few anions or none in our tests, it missed measured formation enthalpies by 0.05 eV per atom and volumes by 1.5% on average. Its competing phases and elements may have used any of our builds. Put on one zero, their energies agreed within 0.13 meV per atom in nine of ten, but about one magnetic run in fifty ended in another state."}, "notes": ["A learned potential took the relaxation's first steps, and DFT finished it. No distortion of lower symmetry was looked for, except any that an order of spins or orbitals brings, so the crystal may be unstable against one.", "The hull is built from a list of measured and predicted phases of these elements, in the same method. Most of those were relaxed by a learned potential and then loosely by DFT, which in a few left the potential's cell as it was.", "In our tests the cohesive energies of 22 transition metals missed by 0.4 eV per atom on average, and a compound carries its elements' errors in proportion.", "The states at the Fermi level are averaged over about 0.1 eV.", "A label such as Sr1 counts that element's sites, in the structure's order.", "The formation energy is relative to fcc Sr (ferromagnetic in r²SCAN, unlike the real metal; the moments lower that metal by about 8 meV per Sr atom), hcp Mg and fcc Ag.", "Our list of phases has no other structure of this formula, so none was compared."], "structure": {"cell": {"a": 17.304, "b": 4.637, "c": 10.814, "beta": 124.24}, "sites": [["Sr", "2a", 0, 0, 0], ["Sr", "4i", 0.3069, 0, 0.2963], ["Mg", "2c", 0, 0, 0.5], ["Mg", "4i", 0.1622, 0, 0.4272], ["Mg", "4i", 0.3196, 0, 0.9841], ["Mg", "4i", 0.49, 0, 0.7019], ["Ag", "4i", 0.1129, 0, 0.8267], ["Ag", "4i", 0.3374, 0, 0.7272]], "relaxed_in": "r²SCAN", "before_relaxation": {"source": "a calculated one from the Alexandria database", "space_group": "C2/m", "cell": {"a": 17.258, "b": 4.731, "c": 10.799, "beta": 124.44}, "sites": [["Sr", "2a", 0, 0, 0], ["Sr", "4i", 0.3065, 0, 0.2976], ["Mg", "2c", 0, 0, 0.5], ["Mg", "4i", 0.1602, 0, 0.4256], ["Mg", "4i", 0.3198, 0, 0.9834], ["Mg", "4i", 0.4911, 0, 0.7009], ["Ag", "4i", 0.1132, 0, 0.8267], ["Ag", "4i", 0.338, 0, 0.7271]]}}, "values": {"formation_energy_eV_per_atom": -0.181, "energy_above_hull_meV_per_atom": 26, "cohesive_energy_eV_per_atom": 2.24, "band_gap_eV": 0.0, "states_at_fermi_level_per_eV_per_atom": 0.52, "unenhanced_sommerfeld_coefficient_mJ_per_K2_per_mol_of_atoms": 1.23, "density_g_per_cm3": 4.0, "volume_Å3_per_atom": 25.62, "magnetic_order": "none", "dimensions_of_bonding": 3, "is_polar": false, "nearest_neighbours_Å": {"Mg–Ag": 2.8, "Sr–Ag": 3.31}, "neighbours": {"Sr1": "6 Ag (2 at 3.38 and 4 at 3.56 Å) and 10 Mg (4 at 3.81, 2 at 3.82 and 4 at 3.89 Å)", "Sr2": "4 Ag (2 at 3.31 and 2 at 3.34 Å) and 10 Mg at 3.45 to 3.69 Å", "Mg1": "2 Ag at 2.92 Å (180° apart), 6 Mg (4 at 3.26 and 2 at 3.31 Å) and 4 Sr at 3.62 Å [cuboctahedron]", "Mg2 and Mg4": "3 Ag at 2.80 to 2.94 Å, 5 Mg at 3.13 to 3.42 Å and 4 Sr at 3.50 to 3.89 Å", "Mg3": "4 Ag (2 at 2.87, 1 at 2.96 and 1 at 2.97 Å), 3 Mg (1 at 3.13 and 2 at 3.50 Å) and 5 Sr (2 at 3.45, 1 at 3.51 and 2 at 3.81 Å)", "Ag1": "6 Mg at 2.87 to 2.97 Å and 3 Sr (2 at 3.34 and 1 at 3.38 Å)", "Ag2": "5 Mg at 2.80 to 2.96 Å and 4 Sr (2 at 3.31 and 2 at 3.56 Å)"}, "lowest_mixture_of_other_formulas": [{"formula": "SrMg4Ag2", "space_group": "P4_2/mnm", "share_of_atoms": 0.5, "formation_energy_eV_per_atom": -0.2, "structure_is_from": "Alexandria"}, {"formula": "SrMg2Ag", "space_group": "Cmcm", "share_of_atoms": 0.286, "formation_energy_eV_per_atom": -0.201, "structure_is_from": "OQMD"}, {"formula": "SrMgAg", "space_group": "Pnma", "share_of_atoms": 0.214, "formation_energy_eV_per_atom": -0.234, "structure_is_from": "OQMD"}], "energy_above_that_mixture_meV_per_atom": 26}, "notes_on_the_results": {"notes": ["The relaxed crystal is itself among the listed phases, one from Alexandria.", "No moments survive from a start with parallel spins."]}, "run_times": {"relaxation_and_ground_state": ["The learned potential PET-MAD, first guess at the structure, which DFT may not use (14 atoms): 14 s on 4 vCPUs (AMD EPYC).", "r²SCAN single point, 2 runs (14 atoms): 17 s (96 k-points, light settings) and 47 s (36 k-points, spin-polarised) on 4 vCPUs (AMD EPYC).", "r²SCAN single point, 2 runs (14 atoms): 11 s (96 k-points, spin-polarised, light settings) and 18 s (288 k-points) on 16 vCPUs (AMD EPYC).", "r²SCAN relaxation, 2 runs (14 atoms): 19 s (120 k-points, 6 steps) and 29 s (288 k-points, 5 steps) on 16 vCPUs (AMD EPYC).", "r²SCAN single point with band energies (14 atoms, 135 k-points, bands at 182 k-points): 19 s on 16 vCPUs (AMD EPYC).", "Together these used 31 vCPU-minutes."]}}